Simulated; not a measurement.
{"formula": "Cu2Zn2Ga", "space_group": "C2/m", "property": "orbital make-up of the electronic states", "method": {"name": "r²SCAN, with Löwdin's projections of the states", "program": "our DFT code", "known_error": "In our tests on 61 crystals, our DFT code and VASP agreed within 0.05 eV on a centre and 1 point on a share nine times in ten, but another choice of orbitals often changes a share by 10 to 60% of itself, and typically moves a centre by 0.1 eV, or by 0.3 for an early metal's d and 0.7 for a metal's p."}, "notes": ["Our DFT code projects the states on free atoms' orbitals, made orthogonal by Löwdin's method, and our own script averages over energy, so counts and shares are approximate.", "A shell's centre is the mean energy of the middle 80% of its filled states, over all its element's atoms, and its marks are the means around their 10% and 90% points. Its count includes its share of the bonds, so a formally empty shell has one too.", "In our tests against measurement (in arXiv:1505.05245 and arXiv:2007.11150), r²SCAN put the d states of Zn and Cd 1.6 to 3.2 eV too high.", "Energies are from the Fermi level, and states are counted down to −12 eV, or −17 for Zn 3d, Ga 4s and Ga 4p. A shell may have gaps between its marks, so its centre is a mean and needn't be a level. Weight in a distant band can pull a mark far out, and the centre too.", "Densities of states are of both spins, and are converged to about 5%, except beside narrow peaks and in dips. Those at the Fermi level are averaged over about 0.1 eV, so beside a steep edge they take in its tail."], "caution": "Some of these results are doubtful; see the notes after them.", "values": {"filled_shells": {"Cu 3d": {"electrons_per_atom": 9.8, "centre_eV": -3.71, "lower_mark_eV": -4.8, "upper_mark_eV": -2.8}, "Zn 3d": {"electrons_per_atom": 10.0, "centre_eV": -8.13, "lower_mark_eV": -8.6, "upper_mark_eV": -7.5}, "Ga 4s": {"electrons_per_atom": 1.5, "centre_eV": -7.26, "lower_mark_eV": -10.5, "upper_mark_eV": -1.7}, "Ga 4p": {"electrons_per_atom": 3.3, "centre_eV": -4.26, "lower_mark_eV": -8.5, "upper_mark_eV": -0.8}}, "states_at_the_fermi_level_per_eV_per_atom": 0.24, "mean_states_per_eV_per_atom_in_ranges_from_the_fermi_level": {"−1.5 to 0 eV": 0.25, "−0.3 to 0 eV": 0.24, "0 to 0.3 eV": 0.25, "0 to 1.5 eV": 0.28}, "shares_at_the_fermi_level_percent": {"Ga 4p": 28, "Cu 3d": 13, "Ga 4s": 8, "Zn 3d": 1, "the rest": 49}, "states_at_the_fermi_level_per_eV_per_atom_of_its_element": {"Cu 3d": 0.079, "Zn 3d": 0.009, "Ga 4s": 0.099, "Ga 4p": 0.34}}, "structure": {"cell": {"a": 8.16, "b": 3.738, "c": 5.869, "beta": 133.2}, "sites": [["Cu", "4i", 0.3997, 0, 0.2001], ["Zn", "4i", 0.1971, 0, 0.6019], ["Ga", "2a", 0, 0, 0]], "relaxed_in": "r²SCAN", "starting_structure": "a calculated one from the Alexandria database"}, "ground_state": {"method": "r²SCAN", "program": "our DFT code", "energy_above_hull_meV_per_atom": 82, "magnetic_order": "none"}, "notes_on_the_results": {"notes": ["Within 1.5 eV of the Fermi level the density of states, per eV and atom and averaged over about 0.1 eV, is highest (0.31) at +0.45 eV. Within 1.5 eV of the Fermi level it is lowest (0.23) at −0.35 eV.", "The rest of the states lies in shells that aren't named, such as most elements' outer s, or in no orbital, as between the atoms. At the Fermi level it is so large that the named shells are a poor description. Most metals' empty p shells aren't projected on, so their neighbours' counts and shares take in part of that weight.", "The remaining notes are on the crystal's structure and ground state.", "The crystal's relaxation began in space group P-1 with 5 atoms in the primitive cell, and ended within 0.03 Å of the higher symmetry of space group C2/m."]}, "run_times": {"this_property": ["Our DFT code, r²SCAN single point with density of states (5 atoms, 792 k-points, 5,040-point k-mesh for the density of states): 31 s on 16 vCPUs (AMD EPYC)."]}}